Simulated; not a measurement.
{"title": "Selective deposition: binding and first reactions of Ru(tmm)(CO)₃ [tricarbonyl(trimethylenemethane)ruthenium] on TiN(111), with a full layer of NH in the places of the next N", "notation": "A star marks what is bound to the surface. ·H marks a molecule or ligand that has taken up a hydrogen. tmm is trimethylenemethane and CO is carbonyl.", "series": [{"series": "Selective deposition: Ru(tmm)(CO)₃ [tricarbonyl(trimethylenemethane)ruthenium] on each surface", "what_changes": "the surface"}, {"series": "Selective deposition: each precursor on TiN(111), with a full layer of NH in the places of the next N", "what_changes": "the precursor"}], "method": {"slab": "The slab was cut from the bulk crystal, with 7 atomic layers, of which 4 are Ti. The lowest 3 are held at the bulk's places. A held layer of O covers its back. For this record DFT relaxed all but the 48 held atoms of the slab's 120 (Ti₄₈N₄₈H₁₂O₁₂), in a periodic cell of 10.35 by 10.35 Å at 120° (0.93 nm²) that is 30 Å high.", "dft": "Plane-wave PAW DFT, with a cutoff of 540 eV (around which the plane waves fade out), a 3×3 mesh of k-points shifted from Γ by 0.5 and 0.5 of a step, Gaussian smearing of 0.2 eV and a dipole correction. Each gas is one molecule in a box, at the same cutoff. Structures were converged on r²SCAN+rVV10's own forces, to 0.03 eV/Å unless a doubt says otherwise, by our optimiser, in which a learned potential only chooses the next point. Each energy is then a single point with a search for lower electronic states, magnetic ones included. The values in optB88-vdW, rev-vdW-DF2 and RPBE are such single points on r²SCAN+rVV10's structures, and not those methods' own minima or saddles. RPBE has no dispersion term, so can put a state that dispersion binds, as it does a large adsorbed molecule, far too high.", "search_for_poses": "Poses of the whole molecule were proposed by the learned potential PET-MAD-S 1.6.0 and another learned potential, from 240 starts and by brief heating. DFT relaxed 6 of the lowest. The bound state is the lowest that stayed whole, of those and of the reactions' own starts, and a lower one may exist.", "search_for_reactions": "The sorts of reaction were chosen by rule, from the molecule's groups and the face's sites. Each was searched with the potential PET-MAD (PET-MAD-S 1.6, learned from r²SCAN without spin), with D3(BJ) added, from many docked starts at a few sites of each kind and from the lowest poses, by climbing from half-made bonds and by driving them. DFT followed the likeliest paths of the likeliest sorts, going by their tops and by how firmly their products are held. A product is its own path's, and a lower one may lie at another site. A saddle has a negative curvature in DFT, and was followed down on both sides. No barrier was searched for between the gas, the bound state and a path's own start. A lower path, or another reaction altogether, may exist.", "warnings": "The optimiser's points go through the program's interface for dynamics, which can warn of a trajectory's energy whenever the search jumps to an unrelated structure. A real change of electronic state at a given structure shows against its single point, and is then listed as a doubt.", "states": "All of these are r²SCAN+rVV10's, unless a key names another method. An atom's number is its place in the cell, and a bonded neighbour is any atom within about 1.3 times the sum of the covalent radii, which at a saddle can be a mere contact. Energies count from the surface before the step, with any arriving gas far away. An imaginary wavenumber is from DFT's curvature along a direction that the optimiser's model gave, so its size is a lower limit. Where a molecule has no bound empty level, its LUMO is a state of its box. The dipole is the whole cell's, and is positive where its positive end is on top. Lists of vibrations hold the other atoms still, and so can give a smaller imaginary one. Positions are those of the molecule and the atoms that hold it, with the vacuum along +z."}, "known_errors": ["This method's transition states missed our check against measurements: r²SCAN+rVV10 put 18 of 19, mostly of small molecules on silicon and metals, lower against the gas than experiments do, and was off by 0.38 eV on average (76% of their mean size, or 3.7 decades in a rate at 250 °C), and rev-vdW-DF2 by 0.30 eV (59%). A second check judged r²SCAN+rVV10's mean errors by pass marks that we fixed beforehand. Its measurements are mostly of small molecules, and its desorptions mostly of weakly bound ones, near 200 K. The 55 free-energy barriers to desorption from metals were 22% off, mostly too high, which passes, but is no better than guessing one value for all (rev-vdW-DF2 was 30% off, mostly too low, and misses). Without Au and Ag r²SCAN+rVV10's error is 32%, which would miss. The 31 on bare oxides and graphite were 18% off, which passes (rev-vdW-DF2 was 29% off, and misses). The 20 prefactors of desorption were 1.5 decades off, mostly too high, which only just passes, but is no better than guessing one value for all. The 16 free-energy barriers to a first reaction on metals were 26% off, mostly too low, which misses (rev-vdW-DF2 was 26% off, mostly too low, and misses). The 14 free-energy barriers to a layer's decomposition on metals were 51% off, mostly too high, which misses, and is no better than guessing one value for all (rev-vdW-DF2 was 50% off, and misses). The worst was four times too high, in a perfect layer that left its fragments no free site, and 3 more layers gave no value. The 10 chances that a precursor reacts at a collision were 4.2 decades off, too high in 8, which misses, and is no better than guessing one value for all (rev-vdW-DF2 was 4.0 decades off, too high in 8, and misses). About half of those references are our estimates from the dose that saturates a face, whereas the calculation is for its best site. The 12 chances that H₂ or CH₄ reacts at a collision with a metal were 1.6 decades off, too high in 12, which passes (rev-vdW-DF2 was 1.0 decades off, too high in 10, and passes). The 43 full layers' densities were 27% off, which misses. On metals the outcome was right for 42 of 43 molecules that react on heating, and 18 of 27 that leave whole, which misses. Another 5 of its slowest cases hadn't ended. No rate was checked for a precursor of Mo, Ru or Hf, on a native oxide, or for any precursor on a layer.", "In r²SCAN+rVV10, 39 bound states moved by 0.02 eV on average (1% of the binding), and by 0.2 eV at most. The tops of 34 fastest reactions moved by 0.11 eV (11% of the barrier): four were lower by 0.1 to 0.5 eV, and three were higher, the worst by 0.8 and 1.2 eV. Once a slower reaction's top fell by 0.5 eV, which made it the fastest. Both searches share their potentials and their rules for sites, so they can miss the same path.", "Outside the rates, energies are electronic ones, extrapolated to no smearing, with no zero-point, thermal or entropy terms and no spin–orbit coupling. They hold for this slab and coverage, and the slab's size wasn't varied for this case.", "The face is one ideal slab, without steps, defects or impurities other than any that its description names, and it carries one such molecule in each cell.", "These are calculated steps on ideal slabs, and no forecast of whether or where a film grows, even where the methods agree. A rule that we built on such steps called 22 of 50 published cases of selective deposition rightly (44%), where always saying “no selectivity” gets 25."], "doubts": ["The full, ordered layer is an idealised ending."], "binding": {"value": {"quantity": "adsorption energy, which is negative where it binds. With its sign turned it's the barrier to desorption, if none lies in the way of adsorption", "eV": {"r²SCAN+rVV10": -0.51, "optB88-vdW": -0.58, "rev-vdW-DF2": -0.42, "RPBE": 0.29}, "agreement": "The slab's 3 methods with dispersion agree on the sign, and span 0.16 eV, or 31% of r²SCAN+rVV10's value. RPBE, without dispersion, has the opposite sign to r²SCAN+rVV10."}, "relaxed_poses_above_the_lowest_in_r²SCAN+rVV10_eV": "0.00, 0.00, 0.00, 0.00, 0.07, 0.07. These are the relaxations' own energies, before any search for a lower magnetic state.", "held_by": "no bond or hydrogen bond, going by distances", "shortest_distances_Å": {"its H to the face's H": 2.03}, "states": {"the surface alone": {"bonded_neighbours_Å": {"H90": "N89 1.01"}, "bader_charges_e": {"H90": 0.35}, "work_function_eV": 2.49, "dipole_e_Å": 1.76}, "the free molecule": {"bonded_neighbours_Å": {"Ru121": "C134 1.91, C132 1.91, C136 1.91, C123 2.08, C122 2.24, C125 2.24, C124 2.24", "H126": "C122 1.08", "H131": "C125 1.08"}, "bader_charges_e": {"Ru121": 0.9, "H126": 0.03, "H131": 0.03}, "homo_lumo_gap_eV": {"r²SCAN+rVV10": 5.03}}, "the bound molecule": {"bonded_neighbours_Å": {"H90": "N89 1.01", "Ru121": "C134 1.91, C132 1.91, C136 1.91, C123 2.08, C122 2.25, C124 2.25, C125 2.25", "H126": "C122 1.08", "H131": "C125 1.08"}, "bader_charges_e": {"H90": 0.35, "Ru121": 0.9, "H126": 0.06, "H131": 0.06, "sum over the atoms from the gas": -0.02}, "work_function_eV": 2.87, "dipole_e_Å": 1.56}}, "vibrations": {"method": "r²SCAN+rVV10, harmonic, with imaginary wavenumbers written as negative", "moving_atoms": "C7H6O3Ru", "zero_point_energy_less_the_reactants_eV": 0.01, "wavenumbers_per_cm": [3221, 3212, 3210, 3127, 3115, 3113, 2108, 2042, 2031, 1507, 1494, 1492, 1368, 1366, 1048, 1046, 993, 970, 934, 922, 905, 839, 830, 796, 777, 568, 554, 554, 488, 484, 472, 472, 469, 440, 438, 436, 392, 355, 352, 128, 112, 105, 93, 77, 76, 51, 36, 36, 23, 16, 8]}, "positions_Å": "N89 -5.18 11.94 15.36; H90 -5.26 11.81 16.36; Ru121 -5.10 11.93 19.96; C122 -3.44 12.42 18.53; C123 -4.16 13.54 19.03; C124 -3.97 13.81 20.42; C125 -5.51 13.66 18.58; H126 -3.61 12.09 17.51; H127 -2.45 12.21 18.93; H128 -4.57 14.58 20.89; H129 -2.99 13.64 20.86; H130 -6.14 14.42 19.02; H131 -5.76 13.37 17.56; C132 -4.10 10.77 21.09; O133 -3.46 10.09 21.76; C134 -5.96 10.55 18.96; O135 -6.48 9.71 18.37; C136 -6.56 12.25 21.16; O137 -7.43 12.47 21.86"}, "reactions": [{"sort": "loss of its CO to the gas", "equation": "Ru(tmm)(CO)₃ → Ru(tmm)(CO)₂* + CO", "reacting_bonds": {"where_the_path's_search_began": "at an NH bonded to three Ti", "bonds_to_break": ["Ru121–C132"], "pairs_that_the_search_drew_together": ["Ru121–H88", "Ru121–N87"], "bonds_free_to_break_or_stay": ["N87–H88"]}, "outcome": "One saddle was found on the path.", "doubts": ["Some of these results are doubtful; see the notes after them."], "values": [{"quantity": "barrier, from the bound molecule to the highest saddle", "eV": {"r²SCAN+rVV10": 1.71, "optB88-vdW": 1.56, "rev-vdW-DF2": 1.68, "RPBE": 1.79}, "agreement": "The slab's 3 methods with dispersion span 0.15 eV, or 9% of r²SCAN+rVV10's value."}, {"quantity": "energy of the highest saddle, from the reactants apart", "eV": {"r²SCAN+rVV10": 1.2, "optB88-vdW": 0.98, "rev-vdW-DF2": 1.26, "RPBE": 2.07}, "agreement": "The slab's 3 methods with dispersion agree on the sign, and span 0.28 eV, or 23% of r²SCAN+rVV10's value. RPBE, without dispersion, has the same sign as r²SCAN+rVV10."}, {"quantity": "reaction energy with all the products on the surface, from the reactants apart", "eV": {"r²SCAN+rVV10": 0.91, "optB88-vdW": 0.69, "rev-vdW-DF2": 0.99, "RPBE": 2.0}, "agreement": "The slab's 3 methods with dispersion agree on the sign, and span 0.30 eV, or 33% of r²SCAN+rVV10's value. RPBE, without dispersion, has the same sign as r²SCAN+rVV10."}, {"quantity": "reaction energy with the by-product in the gas, from the reactants apart", "eV": {"r²SCAN+rVV10": 1.12, "optB88-vdW": 0.94, "rev-vdW-DF2": 1.17, "RPBE": 1.87}, "agreement": "The slab's 3 methods with dispersion agree on the sign, and span 0.23 eV, or 21% of r²SCAN+rVV10's value. RPBE, without dispersion, has the same sign as r²SCAN+rVV10."}, {"quantity": "desorption energy of the by-product, which includes the surface's relaxation afterwards, with no barrier searched for", "eV": {"r²SCAN+rVV10": 0.21, "optB88-vdW": 0.26, "rev-vdW-DF2": 0.18, "RPBE": -0.12}, "agreement": "The slab's 3 methods with dispersion agree on the sign, and span 0.08 eV, or 38% of r²SCAN+rVV10's value. RPBE, without dispersion, has the opposite sign to r²SCAN+rVV10."}], "states": [{"state": "the path's start", "is": "a minimum", "energy_eV": -0.51, "lengths_Å": {"Ru121–C132": 1.91, "Ru121–H88": 3.47, "Ru121–N87": 4.47, "N87–H88": 1.01}, "bonded_neighbours_Å": {"N87": "H88 1.01, Ti74 2.03, Ti81 2.03, Ti77 2.03", "H88": "N87 1.01", "Ru121": "C136 1.91, C134 1.91, C132 1.91, C123 2.08, C125 2.24, C124 2.24, C122 2.25", "C132": "O133 1.15, Ru121 1.91"}, "bader_charges_e": {"N87": -1.45, "H88": 0.36, "Ru121": 0.9, "C132": 1.0, "sum over the atoms from the gas": -0.02}, "work_function_eV": 2.49, "dipole_e_Å": 1.76}, {"state": "the saddle", "is": "a saddle", "energy_eV": 1.2, "lengths_Å": {"Ru121–C132": 3.26, "Ru121–H88": 2.84, "Ru121–N87": 3.8, "N87–H88": 1.02}, "imaginary_wavenumber_per_cm": 60, "bonded_neighbours_Å": {"N87": "H88 1.02, Ti74 2.01, Ti81 2.03, Ti77 2.03", "H88": "N87 1.02", "Ru121": "C134 1.87, C136 1.88, C123 2.07, C125 2.15, C122 2.26, C124 2.28", "C132": "O133 1.13"}, "bader_charges_e": {"N87": -1.46, "H88": 0.38, "Ru121": 0.75, "C132": 1.14}, "work_function_eV": 3.69, "dipole_e_Å": 1.14}, {"state": "the path's end", "is": "a minimum", "energy_eV": 0.91, "lengths_Å": {"Ru121–C132": 4.87, "Ru121–H88": 2.89, "Ru121–N87": 3.73, "N87–H88": 1.02}, "bonded_neighbours_Å": {"N87": "H88 1.02, Ti74 2.01, Ti77 2.03, Ti81 2.03", "H88": "N87 1.02", "Ru121": "C134 1.88, C136 1.88, C123 2.07, C125 2.16, C124 2.27, C122 2.28", "C132": "O133 1.13"}, "bader_charges_e": {"N87": -1.46, "H88": 0.37, "Ru121": 0.75, "C132": 1.21}, "work_function_eV": 3.52, "dipole_e_Å": 1.23}, {"state": "the surface after the step", "is": "a minimum", "lengths_Å": {"Ru121–H88": 2.9, "Ru121–N87": 3.74, "N87–H88": 1.02}, "bonded_neighbours_Å": {"N87": "H88 1.02, Ti74 2.01, Ti77 2.03, Ti81 2.03", "H88": "N87 1.02", "Ru121": "C136 1.88, C134 1.88, C123 2.07, C125 2.16, C124 2.27, C122 2.28"}, "bader_charges_e": {"N87": -1.46, "H88": 0.37, "Ru121": 0.75}, "work_function_eV": 3.53, "dipole_e_Å": 1.22}, {"state": "the leaving gas", "is": "a molecule of CO", "bonded_neighbours_Å": {"C132": "O133 1.13"}, "bader_charges_e": {"C132": 1.21}, "homo_lumo_gap_eV": {"r²SCAN+rVV10": 7.82}}], "vibrations_at_its_top": {"method": "r²SCAN+rVV10, harmonic, with imaginary wavenumbers written as negative", "moving_atoms": "C7H6O3Ru", "zero_point_energy_less_the_reactants_eV": -0.08, "wavenumbers_per_cm": [3215, 3212, 3196, 3122, 3113, 3102, 2105, 2016, 1948, 1503, 1496, 1484, 1377, 1354, 1047, 1040, 991, 966, 943, 876, 835, 814, 789, 758, 728, 586, 565, 519, 501, 488, 475, 449, 434, 396, 342, 303, 226, 124, 118, 108, 98, 96, 82, 66, 48, 41, 29, 26, 19, 13, -70]}, "positions_Å": {"the saddle": "Ti74 0.87 1.50 14.30; Ti77 3.45 0.00 14.28; Ti81 3.45 2.99 14.29; N87 2.59 1.49 15.35; H88 2.67 1.51 16.37; Ru121 3.81 0.89 18.90; C122 3.21 3.05 18.59; C123 3.83 2.73 19.84; C124 5.21 2.43 19.82; C125 3.05 1.85 20.67; H126 2.13 3.22 18.57; H127 3.79 3.57 17.84; H128 5.70 2.10 20.73; H129 5.85 2.91 19.09; H130 3.49 1.47 21.59; H131 1.97 1.95 20.68; C132 6.95 0.40 18.18; O133 7.50 -0.41 18.75; C134 2.20 0.08 18.40; O135 1.15 -0.39 18.25; C136 4.50 -0.70 19.64; O137 4.89 -1.65 20.16", "the surface after the step": "Ti74 0.88 1.50 14.30; Ti77 3.45 0.00 14.28; Ti81 3.45 3.00 14.27; N87 2.59 1.50 15.35; H88 2.70 1.52 16.37; Ru121 4.75 1.07 18.38; C122 4.08 3.23 18.69; C123 5.22 2.79 19.43; C124 6.43 2.56 18.70; C125 4.93 1.78 20.41; H126 3.14 3.32 19.20; H127 4.23 3.89 17.84; H128 7.28 2.16 19.23; H129 6.65 3.18 17.84; H130 5.75 1.32 20.95; H131 3.98 1.82 20.94; C134 3.06 0.25 18.44; O135 2.02 -0.25 18.53; C136 5.74 -0.52 18.48; O137 6.37 -1.48 18.59"}, "notes_on_the_results": {"doubts": ["Its product is a neutral RuC₆H₆O₂ with no bond to the face, which could desorb. That wasn't calculated, so its rate isn't that of anything's staying, and leaves out any escape before that product falls back."]}}], "other_sorts_that_were_searched": [{"sort": "addition of the face's N–H to its tmm ligand and its Ru", "equation": "N–H* + Ru(tmm)(CO)₃ → N–Ru(CO)₃(tmm·H)*", "outcome": "In DFT its product fell back, with no barrier."}], "rates": {"about": "Rates are by transition-state theory, from each named method's energies on r²SCAN+rVV10's structures, with a value for each temperature. The spread is the range of the methods' logarithms. rev-vdW-DF2 and optB88-vdW are close kin, so their agreement shows little. Gases are ideal, with their translation, rigid rotation, symmetry number and spin. Calculated vibrations are r²SCAN+rVV10's harmonic ones, of the whole molecule and of the surface's light atoms that it engages. A small imaginary one counts as real, and any under 50 cm⁻¹ is raised to that. Every site is taken to cover 0.2 nm², to match the calculated one, to ignore its neighbours and to trap each molecule that strikes it while it's empty. Desorption follows from that by detailed balance. “At once” marks a constant over kT/h, about 10¹³ s⁻¹, where this theory fails and no spread is given. A reaction's rate is how fast an unreacted site is converted for good, if that were its only reaction. A product can fall back until its by-product leaves, or until a further step uses it up, which is assumed to take a second. Only the time that a site spends unreacted is counted, so a rate can exceed that step's. The rate includes the wait for a molecule, so it can't exceed the collisions, and methods that all reach that limit may still differ on the barrier. Tunnelling, other conformers and a weakly bound molecule's free gliding are left out, so the spread isn't the whole error. These are single steps on an ideal face, and not rates of growth.", "celsius": [150, 250, 350, 450], "gas_pressure_Pa": 10, "log10_collisions_with_a_site_per_second": [4.2, 4.2, 4.1, 4.1], "the_whole_molecule": {"vibrations": "calculated", "entropy_of_adsorption_J_per_mol_K_at_250_C_and_1_bar": -172, "desorption": {"log10_rate_constant_per_second": {"r²SCAN+rVV10": [12.1, "at once", "at once", "at once"], "rev-vdW-DF2": ["at once", "at once", "at once", "at once"], "optB88-vdW": [11.4, 12.4, "at once", "at once"]}}, "log10_share_of_sites_taken_if_it_did_not_react": {"r²SCAN+rVV10": [-7.9, -8.9, -9.5, -10.0], "rev-vdW-DF2": [-9.1, -9.8, -10.3, -10.7], "optB88-vdW": [-7.1, -8.3, -9.0, -9.5], "spread": [2.0, 1.5, 1.3, 1.2]}}, "reactions": [{"equation": "Ru(tmm)(CO)₃ → Ru(tmm)(CO)₂* + CO", "vibrations": "calculated", "over_its_transition_state_from_the_bound_molecule": {"log10_prefactor_per_second_at_250_C": 14.2, "arrhenius_activation_energy_eV_at_250_C": {"r²SCAN+rVV10": 1.68, "rev-vdW-DF2": 1.64, "optB88-vdW": 1.52}, "log10_rate_constant_per_second": {"r²SCAN+rVV10": [-5.7, -1.9, 0.7, 2.5], "rev-vdW-DF2": [-5.3, -1.6, 1.0, 2.8], "optB88-vdW": [-3.9, -0.5, 1.9, 3.6], "spread": [1.8, 1.4, 1.2, 1.1]}}, "log10_reverse_rate_constant_per_second": {"r²SCAN+rVV10": [8.4, 9.1, 9.5, 9.8], "rev-vdW-DF2": [8.6, 9.3, 9.7, 10.0], "optB88-vdW": [8.3, 9.0, 9.4, 9.8], "spread": [0.3, 0.3, 0.3, 0.2]}, "desorption_of_its_by_product": {"log10_prefactor_per_second_at_250_C": 13.9, "arrhenius_activation_energy_eV_at_250_C": {"r²SCAN+rVV10": 0.12, "rev-vdW-DF2": 0.09, "optB88-vdW": 0.17}, "log10_rate_constant_per_second": {"r²SCAN+rVV10": [12.4, 12.7, 12.9, 13.0], "rev-vdW-DF2": [12.8, 13.0, "at once", "at once"], "optB88-vdW": [11.9, 12.3, 12.5, 12.7], "spread": [0.9, 0.7, null, null]}}, "log10_chance_that_a_colliding_molecule_reacts_before_it_leaves": {"r²SCAN+rVV10": [-17.9, -15.0, -13.0, -11.6], "rev-vdW-DF2": [-18.6, -15.6, -13.5, -12.0], "optB88-vdW": [-15.3, -12.9, -11.3, -10.0], "spread": [3.3, 2.7, 2.2, 2.0]}, "log10_rate_per_site_per_second": {"r²SCAN+rVV10": [-13.6, -10.8, -8.9, -7.5], "rev-vdW-DF2": [-14.4, -11.4, -9.4, -7.9], "optB88-vdW": [-11.1, -8.7, -7.1, -5.9], "spread": [3.3, 2.7, 2.3, 2.0]}}]}, "run_times": ["placing of the adsorbate's starts, by geometry alone: 4 s on 4 vCPUs (Intel Xeon).", "relaxations with a learned potential, and not DFT, 2 runs (137 atoms): 1 to 22 s each on one shared H100.", "anneals by molecular dynamics, and relaxations with a learned potential, and not DFT, 2 runs (135 to 137 atoms): 38 to 63 s each on one shared H100.", "search for poses with the learned potential PET-MAD-S 1.6.0 and D3 (137 atoms): 1,739 s on 16 vCPUs (AMD EPYC).", "r²SCAN+rVV10 relaxation, with the learned potential PET-MAD choosing the steps, 12 runs (120 to 137 atoms): 131 to 1,695 s each on 16 vCPUs (AMD EPYC, Intel Xeon).", "r²SCAN+rVV10 single point, with a search for lower electronic states, 14 runs (120 to 137 atoms): 628 to 2,686 s each on 16 vCPUs (AMD EPYC, Intel Xeon).", "r²SCAN+rVV10 relaxation of a molecule in the DFT code, with the learned potential PET-MAD choosing the steps, 2 runs (2 to 17 atoms): 31 to 42 s each on 8 vCPUs (AMD EPYC, Intel Xeon).", "r²SCAN+rVV10 single point of a molecule in the DFT code, with a search for lower electronic states, 2 runs (2 to 17 atoms): 32 to 45 s each on 8 vCPUs (AMD EPYC, Intel Xeon).", "search for the step's paths with the learned potential PET-MAD and D3(BJ), 2 runs (137 atoms): 7,176 to 8,292 s each on 16 vCPUs (AMD EPYC).", "r²SCAN+rVV10 search for saddles and their ends in the DFT code, with the learned potential PET-MAD choosing the steps, 2 runs (137 atoms): 4,839 to 11,572 s each on 32 vCPUs (AMD EPYC, Intel Xeon).", "rev-vdW-DF2 single point of a molecule in the DFT code, with a search for lower electronic states, 2 runs (2 to 17 atoms): 17 to 36 s each on 8 vCPUs (AMD EPYC).", "optB88-vdW single point of a molecule in the DFT code, with a search for lower electronic states, 2 runs (2 to 17 atoms): 18 to 38 s each on 8 vCPUs (AMD EPYC).", "RPBE single point of a molecule in the DFT code, with a search for lower electronic states, 2 runs (2 to 17 atoms): 10 to 17 s each on 8 vCPUs (AMD EPYC).", "rev-vdW-DF2 single point, with a search for lower electronic states, 2 runs (120 to 137 atoms): 363 to 412 s each on 16 vCPUs (AMD EPYC).", "optB88-vdW single point, with a search for lower electronic states, 2 runs (120 to 137 atoms): 296 to 354 s each on 16 vCPUs (AMD EPYC).", "RPBE single point, with a search for lower electronic states, 2 runs (120 to 137 atoms): 383 to 544 s each on 16 vCPUs (AMD EPYC).", "rev-vdW-DF2 single points on 4 structures in the DFT code, with a search for lower electronic states (137 atoms): 2,914 s on 16 vCPUs (Intel Xeon).", "optB88-vdW single points on 4 structures in the DFT code, with a search for lower electronic states (137 atoms): 1,856 s on 16 vCPUs (AMD EPYC).", "RPBE single points on 4 structures in the DFT code, with a search for lower electronic states (137 atoms): 1,883 s on 16 vCPUs (AMD EPYC).", "r²SCAN+rVV10 force constants by finite differences in the DFT code, 8 runs (135 to 137 atoms): 2,285 to 13,716 s each on 16 vCPUs (AMD EPYC, Intel Xeon).", "r²SCAN+rVV10 force constants by finite differences in the DFT code, 2 runs (2 to 17 atoms): 35 to 810 s each on 8 vCPUs (AMD EPYC)."]}